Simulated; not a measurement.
{"formula": "V2WCr6", "space_group": "R-3", "property": "electric field gradients and quadrupole couplings", "method": {"name": "r²SCAN", "program": "dft", "known_error": "In our tests on 74 crystals, none a known magnet or with a U, 83 quadrupole couplings lay typically 10% from the measured ones, but small ones can be far off, and in four salts with nearly degenerate d orbitals Fe's Mössbauer splittings were mostly 1.6 to 3 times too large."}, "notes": ["The gradients are for atoms at rest. Vzz is the tensor's principal value of largest size. A coupling is the size of eQVzz/h, for the isotope's tabulated quadrupole moment Q (Stone, IAEA, INDC(NDS)-0833, 2021).", "Spin–orbit coupling is left out, which can move the gradients at and beside W. In our tests it moved some heavy elements' by next to nothing, and Bi's in Bi₂Se₃ by over half.", "We haven't compared a gradient at W with measurement, so the known error doesn't cover it.", "The gradients are those of the magnetic state, whose order, uneven filling of the orbitals or slight distortion can give a site a gradient or an asymmetry that the structure's symmetry forbids. Where it makes a site's atoms differ, the largest is given. An NQR line leaves out the hyperfine field of that order, which would split it.", "The remaining notes are on the crystal's structure and ground state.", "r²SCAN puts the magnetic metals Cr, Fe and Co too low in energy beside many of their compounds, so one that has been made can seem unstable, most of all where that element is among its competing phases.", "r²SCAN can give a metal moments that are too large, or that the real one lacks, and can choose the wrong order."], "caution": "Some of these results are doubtful; see the notes after them.", "structure": {"cell": {"a": 7.288, "c": 7.73}, "sites": [["V", "6c", 0, 0, 0.3324], ["W", "3a", 0, 0, 0], ["Cr", "18f", 0.0017, 0.3355, 0.1103]], "relaxed_in": "r²SCAN", "starting_structure": "a calculated one from the Alexandria database"}, "values": {"sites": {"V": {"Vzz_1e21_V_per_m2": 0.93, "asymmetry": 0.0, "Vzz_axis": "along c (along its bonds to V and W)", "isotope": "51V", "quadrupole_coupling_size_MHz": 1.17, "highest_NQR_line_MHz": 0.251}, "W": {"Vzz_1e21_V_per_m2": 7.38, "asymmetry": 0.0}, "Cr": {"Vzz_1e21_V_per_m2": -0.59, "asymmetry": 0.51, "isotope": "53Cr", "quadrupole_coupling_size_MHz": 2.15, "highest_NQR_line_MHz": 1.12}}}, "ground_state": {"method": "r²SCAN", "program": "dft", "energy_above_hull_meV_per_atom": 100, "magnetic_order": "antiferromagnetic"}, "notes_on_the_results": {"notes": ["By Löwdin's projections, V's d orbitals hold 3.97 electrons, and dxy + dx²−y² − (dxz + dyz)/2 − dz² is +0.04, with z along the axis of Vzz. These counts move charge from anions to cations, so they compare only between sites with like neighbours, and to about 0.03 electron. A positive imbalance makes Vzz more positive, but uneven p orbitals, which aren't counted, often outweigh it.", "At W and Cr, a coarser mesh of k-points may change the gradient by up to a quarter, or by 0.04 × 10²¹ V/m² where it is small."]}, "run_times": {"this_property": ["r²SCAN single point with electric field gradients, 2 runs (18 atoms, spin-polarised): 30 s (448 k-points) and 58 s (10×10×10 k-mesh) on 16 vCPUs (AMD EPYC).", "r²SCAN single point (18 atoms, 448 k-points, spin-polarised): 35 s on 16 vCPUs (AMD EPYC).", "Together these used 33 vCPU-minutes."]}}